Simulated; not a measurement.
{"title": "AlCH₃(g) → AlCH₃*, on H-covered AlN(0001)", "sort": "adsorption of a growth species", "process": "epitaxy on AlN from the vapour, or its doping, pretreatment or contamination", "equation": "AlCH₃(g) → AlCH₃*", "surface": "H-covered AlN(0001): the face that ends in Al. Three top atoms in four bear H. In the equation, * marks a group on the surface.", "molecules": ["monomethylaluminium"], "series": [{"series": "adsorption of a growth species, as the reaction changes (crystal: AlN; face: (0001); cover: H; with one top atom in four uncovered)", "what_changes": "the reaction", "here": "AlCH₃(g) → AlCH₃*"}, {"series": "adsorption of a growth species, as the crystal changes (reaction: AlCH₃(g) → AlCH₃*; face: (0001); cover: H; with one top atom in four uncovered)", "what_changes": "the crystal", "here": "AlN"}, {"series": "adsorption of a growth species, as the face changes (reaction: AlCH₃(g) → AlCH₃*; crystal: AlN; cover: H)", "what_changes": "the face", "here": "(0001), with one top atom in four uncovered"}], "method": {"slab": "The slab has 8 atomic layers, and was built at the bulk's r²SCAN+rVV10 lattice constants. Its lowest two layers are held, as is the underside's ending of H on three dangling bonds in four and BF₃ on the fourth. The top's reconstruction and cover were chosen, and weren't tested against others. For this record DFT relaxed all but the 45 held atoms of the slab's 126 (Al₄₈B₃N₄₈H₁₈F₉), in a periodic cell of 10.75 by 10.75 Å at 120° (1.00 nm²) that is 27.5 Å high.", "dft": "Plane-wave PAW DFT in our DFT code, with a cutoff of 570 eV (around which the plane waves fade out), a 2×2 mesh of k-points shifted from Γ by 0.5 and 0.5 of a step, Gaussian smearing of 0.02 eV and a dipole correction. Each gas is one molecule in a box, at the same cutoff. Structures were converged on r²SCAN+rVV10's own forces, to 0.03 eV/Å unless a doubt says otherwise, by our optimiser, in which a learned potential only chooses the next point. Each energy is then a single point with a search for lower electronic states, magnetic ones included. The values in HSE06-D3(BJ), rev-vdW-DF2, RPBE and ωB97M-V are such single points on r²SCAN+rVV10's structures, and not those methods' own minima or saddles. RPBE has no dispersion term, so can put a state that dispersion binds, as it does a large adsorbed molecule, far too high.", "search": "Where a state's sites or forms were searched, that was done with the potential PET-MAD (PET-MAD-S 1.6, learned from r²SCAN without spin), with D3(BJ) added. DFT relaxed the lowest few, and its lowest is given, passing over any that were seen to have split or swapped atoms. A lower form may exist."}, "known_errors": ["This sort of step hasn't been checked against measurements. Where 17 of our saddles' energies from the gas were set against experiments, mostly for small molecules on silicon and metals, r²SCAN+rVV10 was off by 0.38 eV on average (70% of their mean size), and too low in 16. On the same structures the error was 0.30 eV (55%) in rev-vdW-DF2, 0.28 eV (51%) in RPBE.", "On our structures, mostly of non-metals, VASP's single points repeated 133 of r²SCAN+rVV10's barriers to 0.008 eV on average (1% of their mean size), and 159 reaction energies to 0.012 eV (1%). A finer k-mesh moved such values by under 0.01 eV on average (under 1%), and by 0.17 eV at most.", "Energies are electronic ones, extrapolated to no smearing, with no zero-point, thermal or entropy terms and no spin–orbit coupling. They hold for this slab and coverage, and the slab's size wasn't varied for this case."], "values": [{"quantity": "adsorption energy", "definition": "The energy with the molecule in the lowest place that was found, less that of the surface and the molecule apart, so it's negative where it binds. No path from the gas was calculated. Forms in which it takes a covering atom from the surface, which can lie lower, were passed over.", "eV": {"r²SCAN+rVV10": -3.36, "HSE06-D3(BJ)": -3.43, "rev-vdW-DF2": -2.98, "RPBE": -2.61, "ωB97M-V": -2.99}, "agreement": "The slab's 4 methods with dispersion agree on the sign, and span 0.45 eV, or 13% of r²SCAN+rVV10's value. RPBE, without dispersion, has the same sign as r²SCAN+rVV10."}], "states": {"about": "All of these are r²SCAN+rVV10's, unless a key names another method. An atom's number is its place in the cell, and a bonded neighbour is any atom within about 1.3 times the sum of the covalent radii, which at a saddle can be a mere contact. Bader's charges are left out where their basins were doubtful, and on a slab with covalent bonds between like atoms, where their signs can mislead. Löwdin's are on another scale, and are too positive by the electrons that their orbitals miss, as their mean shows. A slab's gap and edges are those of the whole thin slab at its k-points, surface states and underside included, so they aren't the material's own. Those points omit Γ, so they can overstate even the slab's gap, and serve only to compare states. Where a molecule has no bound empty level, its LUMO is a state of its box. The dipole is the whole cell's, and is positive where its positive end is on top.", "each": [{"state": "the surface", "formula": "Al₄₈B₃N₄₈H₁₈F₉", "forms_relaxed_by_dft": 1, "loewdin_charges_e": {"mean of all atoms": 0.03}, "gap_eV": {"r²SCAN+rVV10": 4.08, "HSE06-D3(BJ)": 4.86}, "band_edges_from_the_vacuum_eV": {"r²SCAN+rVV10": {"highest_filled": -8.15, "lowest_empty": -4.07}, "HSE06-D3(BJ)": {"highest_filled": -8.65, "lowest_empty": -3.79}}, "dipole_e_Å": -0.33}, {"state": "AlCH₃ in the gas", "formula": "AlCH₃", "bonded_neighbours_Å": {"Al1": "C2 1.98", "C2": "H4 1.10, H3 1.10, H5 1.10, Al1 1.98"}, "bader_charges_e": {"Al1": 0.81, "C2": -0.78}, "loewdin_charges_e": {"Al1": 0.45, "C2": -0.89, "mean of all atoms": 0.03}, "homo_lumo_gap_eV": {"r²SCAN+rVV10": 2.89, "HSE06-D3(BJ)": 3.46}}, {"state": "AlCH₃ on the surface", "formula": "Al₄₉B₃CH₂₁N₄₈F₉", "forms_relaxed_by_dft": 3, "bonded_neighbours_Å": {"Al127": "H125 1.84, H119 1.85, C128 1.94, Al1 2.56", "C128": "H130 1.09, H129 1.09, H131 1.09, Al127 1.94"}, "loewdin_charges_e": {"Al127": 0.68, "C128": -0.84, "mean of all atoms": 0.03}, "gap_eV": {"r²SCAN+rVV10": 2.82, "HSE06-D3(BJ)": 3.46}, "band_edges_from_the_vacuum_eV": {"r²SCAN+rVV10": {"highest_filled": -6.18, "lowest_empty": -3.36}, "HSE06-D3(BJ)": {"highest_filled": -6.54, "lowest_empty": -3.08}}, "dipole_e_Å": 0.06, "positions_Å": "Al1 3.59 0.02 16.14; H119 5.94 1.57 17.69; H125 3.76 2.83 17.69; Al127 4.25 1.17 18.33; C128 4.38 1.44 20.25; H129 4.80 0.55 20.73; H130 5.01 2.29 20.51; H131 3.39 1.61 20.67"}]}, "run_times": ["relaxations with the learned potential PET-MAD and D3(BJ) (131 atoms): 137 s on 8 vCPUs (AMD EPYC).", "r²SCAN+rVV10 relaxation in our DFT code, with the learned potential PET-MAD choosing the steps, 5 runs (126 to 131 atoms): 102 to 844 s each on 16 vCPUs (Intel Xeon).", "r²SCAN+rVV10 single point in our DFT code, with a search for lower electronic states, 5 runs (126 to 131 atoms): 85 to 415 s each on 16 vCPUs (AMD EPYC, AMD EPYC 9755, Intel Xeon, Intel Xeon 6975P-C).", "rev-vdW-DF2 single point in our DFT code, with a search for lower electronic states, 2 runs (126 to 131 atoms): 65 to 203 s each on 16 vCPUs (AMD EPYC, Intel Xeon).", "RPBE single point in our DFT code, with a search for lower electronic states, 2 runs (126 to 131 atoms): 84 to 130 s each on 16 vCPUs (AMD EPYC 9755, Intel Xeon).", "HSE06-D3(BJ) single point in our DFT code, with a search for lower electronic states, 2 runs (126 to 131 atoms): 736 to 1,010 s each on 16 vCPUs (AMD EPYC 9755).", "ωB97M-V single point in our DFT code, with a search for lower electronic states, 2 runs (126 to 131 atoms): 1,345 to 1,700 s each on 16 vCPUs (AMD EPYC).", "r²SCAN+rVV10 relaxation of a molecule in our DFT code, with the learned potential PET-MAD choosing the steps (5 atoms): 22 s on 8 vCPUs (AMD EPYC).", "r²SCAN+rVV10 single point of a molecule in our DFT code, with a search for lower electronic states (5 atoms): 33 s on 8 vCPUs (AMD EPYC).", "rev-vdW-DF2 single point of a molecule in our DFT code, with a search for lower electronic states (5 atoms): 14 s on 8 vCPUs (AMD EPYC).", "RPBE single point of a molecule in our DFT code, with a search for lower electronic states (5 atoms): 26 s on 8 vCPUs (Intel Xeon).", "HSE06-D3(BJ) single point of a molecule in our DFT code, with a search for lower electronic states (5 atoms): 14 s on 8 vCPUs (AMD EPYC).", "ωB97M-V single point of a molecule in our DFT code, with a search for lower electronic states (5 atoms): 36 s on 8 vCPUs (AMD EPYC)."]}